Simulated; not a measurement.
{"formula": "Ba8Bi4H2O", "space_group": "I4/mmm", "property": "refractive index and optical absorption", "method": {"name": "r²SCAN+rVV10 by independent particles, moved to HSE06's gap, without excitons, local fields, phonons or spin–orbit coupling", "program": "dft", "known_error": "In our test on PbTe, whose gap spin–orbit coupling nearly closes, this method falsely made it a solar cell of 28% efficiency."}, "notes": ["If p, d or f levels of Bi form a band edge, spin–orbit coupling mixes them, which can shrink the spread between polarisations.", "The onsets share the error of HSE06's gap. In our tests on 56 compounds of Tl, Pb or Bi, HSE06 without spin–orbit coupling missed the measured gap by 0.5 eV on average, and was usually too wide.", "Coordinates of k are in the reciprocal axes of the conventional cell.", "The remaining notes are on the crystal's structure and ground state.", "The ground state's two gaps alone don't show whether spin–orbit coupling has inverted the bands.", "Without spin–orbit coupling, the gap in r²SCAN+rVV10 of a compound of Pb, Bi or Po can be far wider than the real one, as it is in PbTe and Bi₂Te₃.", "With spin–orbit coupling a gap in r²SCAN+rVV10 is usually too narrow, unless the bands are inverted, so it needn't be nearer the real one than the gap without."], "caution": "Some of these results are doubtful; see the notes after them.", "structure": {"cell": {"a": 5.225, "c": 38.235}, "sites": [["Ba", "4c", 0, 0.5, 0], ["Ba", "4d", 0, 0.5, 0.25], ["Ba", "4e", 0, 0, 0.084], ["Ba", "4e", 0, 0, 0.3403], ["Bi", "4e", 0, 0, 0.1795], ["Bi", "4e", 0, 0, 0.4328], ["O", "2a", 0, 0, 0], ["H", "4e", 0, 0, 0.271]], "relaxed_in": "r²SCAN+rVV10", "starting_structure": "a calculated one from the Materials Project"}, "values": {"refractive_index_at_long_wavelengths": 2.99, "electronic_permittivity": 8.92, "refractive_index_at_589_nm": 3.76, "refractive_index_at_589_nm_by_polarisation": {"across c": 3.6, "along c": 4.06}, "birefringence_at_long_wavelengths": 0.064, "birefringence_at_589_nm": 0.458, "abbe_number": null, "onset_of_direct_absorption_at_1_per_μm_eV": 1.08, "onset_above_band_gap_eV": 0.04, "onset_of_direct_absorption_at_10_per_μm_eV": 1.99, "direct_absorption_at_589_nm_per_μm": 14, "efficiency_of_an_ideal_solar_cell_0.5_μm_thick_by_direct_absorption_percent": 29.8}, "ground_state": {"method": "r²SCAN+rVV10", "program": "dft", "energy_above_hull_meV_per_atom": 6, "magnetic_order": "none"}, "notes_on_the_results": {"notes": ["Spin–orbit coupling takes much of HSE06's gap, so this spectrum, which lacks it, may be far from the real one.", "Every transition is moved up by 0.20 eV, which makes the least direct gap 1.04 eV, as in HSE06. That is also its band gap.", "The transition across r²SCAN+rVV10's least direct gap, at the zone-boundary point k = (0, 0, 1), is allowed: its Kane energy 2|p|²/m is 2.28 eV, as a mean over polarisations (3.4 across c and 0.00 along c). That is summed over the 2 transitions within about 0.03 eV of the lowest.", "Some polarisation reaches 1 per μm at 1.05 eV, and at 1.60 eV all of them do, a spread of 0.55 eV. By axis, it is first reached at 1.05 eV across c and 1.60 eV along c.", "Up to 8 eV, the mean ε₂, smoothed, has a peak of 12 at 2.7 eV.", "Light of 589 nm lies above the direct gap, so the index there is the real part of a complex one, which we haven't tested and which can change fast with the wavelength. The mean index rises by 0.0881 from 656 to 486 nm, for an Abbe number of 31.4, which doesn't count, since the crystal absorbs at or near those wavelengths.", "Sunlight (AM1.5G) offers 46.3 mA/cm² above the band gap of 1.04 eV, of which a film 500 nm thick on a mirror, with no reflection at its front, absorbs 43.6. With only the radiative loss of a perfect absorber with that gap, a film's efficiency would be 29.8%.", "Spin–orbit coupling, which is left out, narrows the least direct gap by 0.57 eV, and may move the onsets by as much. A solar cell's efficiency could be far from this one.", "Spin–orbit coupling may invert these bands, which would make this spectrum's edge false."]}, "run_times": {"this_property": ["HSE06 single point with band energies (15 atoms, 25 k-points, bands at 3 k-points): 38 s on 16 vCPUs (AMD EPYC).", "r²SCAN+rVV10 single point with independent-particle optics, 2 runs (15 atoms, 81 k-points): 73 s (1 k-point for the optics, 66 empty bands) and 22 min (129 empty bands) on 4 vCPUs (AMD EPYC).", "Together these used 1.7 vCPU-hours."]}}